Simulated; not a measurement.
{"formula": "LiWSbO6", "space_group": "Pbcn", "property": "refractive index and optical absorption", "method": {"name": "r²SCAN by independent particles, moved to HSE06's gap, without excitons, local fields, phonons or spin–orbit coupling", "program": "dft", "known_error": "In our tests on 54 crystals with direct gaps over 1.2 eV, it missed the refractive index measured below the gap by 3% on average, while Abbe numbers were about a quarter too high, and absorption near the edge was often only half the measured."}, "notes": ["If p, d or f levels of W and Sb form a band edge, spin–orbit coupling mixes them, which can brighten a weak or forbidden transition, though not one that parity forbids, and can shrink the spread between polarisations.", "The onsets share the error of HSE06's gap. In our tests on 35 oxides of early transition metals to which it gave over 4 eV, HSE06's gap was always wider than the measured one, mostly an edge of absorption, by 1.0 eV on average.", "The remaining notes are on the crystal's structure and ground state.", "In a wide-gap oxide of Ti, V, Nb, Ta, Mo or W, the gap in r²SCAN is typically 0 to 15% below the measured edge of absorption, by our tests."], "values": {"refractive_index_at_long_wavelengths": 2.02, "electronic_permittivity": 4.09, "refractive_index_at_589_nm": 2.07, "refractive_index_at_589_nm_by_polarisation": {"along a": 2.09, "along b": 2.02, "along c": 2.09}, "birefringence_at_long_wavelengths": 0.064, "birefringence_at_589_nm": 0.072, "abbe_number": 33, "onset_of_direct_absorption_at_1_per_μm_eV": 4.6, "onset_above_band_gap_eV": 0.38, "onset_of_direct_absorption_at_10_per_μm_eV": 5.57, "direct_absorption_at_589_nm_per_μm": 0, "efficiency_of_an_ideal_solar_cell_0.5_μm_thick_by_direct_absorption_percent": 0.0}, "structure": {"cell": {"a": 4.683, "b": 17.485, "c": 4.992}, "sites": [["Li", "4c", 0, 0.0492, 0.25], ["W", "4c", 0, 0.3987, 0.25], ["Sb", "4c", 0, 0.7184, 0.25], ["O", "8d", 0.2047, 0.3646, 0.5584], ["O", "8d", 0.2431, 0.2933, 0.0777], ["O", "8d", 0.2475, 0.0415, 0.6047]], "relaxed_in": "r²SCAN", "starting_structure": "a calculated one from the Materials Project"}, "ground_state": {"method": "r²SCAN", "program": "dft", "energy_above_hull_meV_per_atom": 0, "magnetic_order": "none"}, "notes_on_the_results": {"notes": ["Every transition is moved up by 0.95 eV, which makes the least direct gap 4.23 eV, as in HSE06. That is also its band gap.", "The transition across r²SCAN's least direct gap, at Γ, is forbidden or nearly so: its Kane energy 2|p|²/m is under 0.01 eV. The first transition at that point whose mean Kane energy is 1 eV or more lies 0.56 eV higher.", "Direct absorption that is under 1 per μm, but can still matter in a thick piece, begins at the least direct gap of 4.23 eV.", "Some polarisation reaches 1 per μm at 4.56 eV, and at 4.80 eV all of them do, a spread of 0.24 eV. By axis, it is first reached at 4.59 eV along a, 4.80 eV along b and 4.56 eV along c.", "Up to 11 eV, the mean ε₂, smoothed by 0.1 eV, has peaks of 6.9 at 6.9 eV and 5.4 at 10.6 eV."]}, "run_times": {"this_property": ["HSE06 single point with band energies (36 atoms, 18 k-points, bands at 6 k-points): 34 s on 16 vCPUs (AMD EPYC).", "r²SCAN single point with independent-particle optics (36 atoms, 50 k-points, 251 bands, k·p interpolation between the k-points): 3.1 min on 4 vCPUs (AMD EPYC).", "r²SCAN single point with independent-particle optics (36 atoms, 50 k-points, 1 k-point for the optics, 73 empty bands): 57 s on 4 vCPUs (AMD EPYC).", "Together these used 25 vCPU-minutes."]}}